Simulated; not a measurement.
{"formula": "ZrSiTe", "space_group": "P4/nmm", "property": "electric field gradients and quadrupole couplings", "method": {"name": "r²SCAN+rVV10", "program": "dft", "known_error": "In our tests on 74 crystals, 83 quadrupole couplings of various elements lay typically 10% from the measured ones, and within 25% four times in five, though small ones can be far off."}, "notes": ["The gradients are for atoms at rest. Vzz is the tensor's principal value of largest size. A coupling is the size of eQVzz/h, for the isotope's tabulated quadrupole moment Q (Stone, IAEA, INDC(NDS)-0833, 2021).", "Spin–orbit coupling is left out, which can move the gradients at and beside Te. In our tests it moved some heavy elements' by next to nothing, and Bi's in Bi₂Se₃ by over half."], "caution": "Some of these results are doubtful; see the notes after them.", "values": {"sites": {"Zr": {"Vzz_1e21_V_per_m2": 2.23, "asymmetry": 0.0, "Vzz_axis": "along c", "isotope": "91Zr", "quadrupole_coupling_size_MHz": 9.51, "highest_NQR_line_MHz": 2.85}, "Si": {"Vzz_1e21_V_per_m2": -6.08, "asymmetry": 0.0}, "Te": {"Vzz_1e21_V_per_m2": -1.2, "asymmetry": 0.0}}}, "structure": {"origin_choice": 2, "cell": {"a": 3.683, "c": 9.877}, "sites": [["Zr", "2c", 0.25, 0.25, 0.2156], ["Si", "2a", 0.75, 0.25, 0], ["Te", "2c", 0.25, 0.25, 0.6485]], "relaxed_in": "r²SCAN+rVV10", "starting_structure": "a measured one from the Crystallography Open Database"}, "ground_state": {"method": "r²SCAN+rVV10", "program": "dft", "energy_above_hull_meV_per_atom": 0, "magnetic_order": "none"}, "notes_on_the_results": {"notes": ["At Si and Te, a coarser mesh of k-points may change the gradient by up to a quarter, or by 0.04 × 10²¹ V/m² where it is small."]}, "run_times": {"this_property": ["r²SCAN+rVV10 single point with electric field gradients (6 atoms, 2,904 k-points): 7 s on 16 vCPUs (AMD EPYC).", "r²SCAN+rVV10 single point with electric field gradients (6 atoms, 1,352 k-points): 9 s on 4 vCPUs (AMD EPYC).", "Together these used 2.5 vCPU-minutes."]}}